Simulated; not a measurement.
{"formula": "Na2TlGdO4", "space_group": "Fmmm", "property": "magnetic ordering temperature, exchange couplings and magnons", "method": {"name": "r²SCAN fit to collinear orders' energies, with a classical Monte Carlo", "program": "The DFT code and UppASD 6.0.2", "known_error": "Our tests had too few crystals with such spins to give its error."}, "notes": ["These values belong to the calculated collinear order, which may well not be the real one, and another order would have others.", "The couplings are from the energies of collinear orders, with the relaxed crystal held. 14 runs were made, in cells of up to 32 atoms. The k-meshes have 24 to 45 points.", "The Curie–Weiss temperature is much rougher than an ordering temperature, and can have the wrong sign where couplings compete.", "A coupling's neighbours are the number of such pairs that an atom of its first site has, on average.", "With the same couplings, quantum spins S would have mean-field and Curie–Weiss temperatures (S + 1)/S times as large as these classical ones.", "The model leaves out the spins' dipolar energy, which matters where they order at a few kelvin.", "The values leave out spin–orbit coupling.", "The remaining notes are on the crystal's structure and ground state.", "The gap in r²SCAN is typically 20 to 30% too narrow, by our tests.", "r²SCAN can choose the wrong magnetic order, or give one to a crystal that really has none."], "caution": "Some of these results are doubtful; see the notes after them.", "values": {"neel_temperature_K": 0.94, "mean_field_temperature_K": 7.8, "curie_weiss_temperature_K": -7.9, "model_keeps_the_order": null, "magnon_bandwidth_meV": null, "mean_spins_with_what_they_induce_μB": {"Gd": 7.0}, "chief_couplings": [{"pair": "Gd–Gd", "distance_Å": 3.36, "neighbours": 1, "spins": "opposed", "J_meV": -1.76}, {"pair": "Gd–Gd", "distance_Å": 4.79, "neighbours": 2, "spins": "opposed", "J_meV": -0.13}, {"pair": "Gd–Gd", "distance_Å": 5.89, "neighbours": 4, "spins": "parallel", "J_meV": 0.0}, {"pair": "Gd–Gd", "distance_Å": 5.92, "neighbours": 2, "spins": "opposed", "J_meV": -0.01}]}, "structure": {"cell": {"a": 6.724, "b": 9.683, "c": 13.542}, "sites": [["Na", "8e", 0.25, 0.25, 0], ["Na", "8i", 0, 0, 0.1141], ["Tl", "8f", 0.25, 0.25, 0.25], ["Gd", "8i", 0, 0, 0.3759], ["O", "8d", 0.25, 0, 0.25], ["O", "8g", 0.2786, 0, 0], ["O", "16m", 0, 0.2418, 0.363]], "relaxed_in": "r²SCAN", "starting_structure": "a calculated one, made by putting other elements into a structure from the Materials Project or the Crystallography Open Database and relaxing it with the learned potential PET-OMat"}, "ground_state": {"method": "r²SCAN", "program": "dft", "energy_above_hull_meV_per_atom": 28, "magnetic_order": "antiferromagnetic"}, "notes_on_the_results": {"notes": ["They are fitted to E = −Σ J e·e over pairs of unit vectors, so a positive J favours parallel spins. There are 6 couplings, out to 6.8 Å, which take in those of longer bonds. Of the couplings, 2 are too small to tell from none, and taken as none. The fit misses the energies by 0.00 meV per spin, where those energies span 2.0 meV per spin.", "All of one atom's couplings add up to: Gd +2.01 meV. In such a sum each counts as positive where it favours this order. In the model, parallel spins lie 2.0 meV per spin above this order, with the structure held.", "Cooled in UppASD, the model ends in a spiral or canted state, under 0.01 meV per spin below this order. That gain is 0.1% of the cooled state's energy. In that state the Gd–Gd pairs at 5.89 Å that are parallel in this order have a mean cosine of −0.99, and the Gd–Gd pairs at 5.92 Å that are opposed in this order have a mean cosine of +0.99. The gain is under twice what the fit misses its own energies by, so it doesn't show which state is really lower.", "In a classical Monte Carlo (UppASD) the cooled state orders at 0.94 K, against 7.8 K in mean field. That state isn't the collinear order that was calculated, but is nearly level with it and has no net moment either, so its temperatures are taken for the crystal's. In one direction its order has next to no stiffness, since its layers or chains are hardly coupled or since couplings cancel, and a lone layer or chain of such spins never quite orders. So the Monte Carlo's figure is only an estimate: the temperature at which the order spreads across the finite sample that was simulated, or across one of its layers. Whether and where the real crystal orders would depend on its anisotropy and on quantum fluctuations, which are left out."]}, "run_times": {"this_property": ["r²SCAN single point, 11 runs (spin-polarised): from 24 s (16 atoms, 45 k-points) to 48 s (32 atoms, 24 k-points) on 4 vCPUs (Intel Xeon), summing to 7.5 min.", "r²SCAN single point, 3 runs (32 atoms, 24 k-points, spin-polarised): 17 to 23 s each on 16 vCPUs (Intel Xeon), summing to 57 s.", "UppASD, classical Heisenberg Monte Carlo temperature scan with the model's ground state and spin waves (2 spins and 9 couplings per cell, supercells of some thousands of spins): 65 s on 16 vCPUs (AMD EPYC).", "Together these used 63 vCPU-minutes."]}}